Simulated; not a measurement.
{"formula": "YTiO3", "space_group": "Cc", "property": "electric field gradients and quadrupole couplings", "method": {"name": "r²SCAN+U (U = 1.4 eV on Ti)", "program": "dft", "known_error": "In our tests on 74 crystals, none a known magnet or with a U, 83 quadrupole couplings lay typically 10% from the measured ones, but small ones can be far off, and in four salts with nearly degenerate d orbitals Fe's Mössbauer splittings were mostly 1.6 to 3 times too large."}, "notes": ["The gradients are for atoms at rest. Vzz is the tensor's principal value of largest size. A coupling is the size of eQVzz/h, for the isotope's tabulated quadrupole moment Q (Stone, IAEA, INDC(NDS)-0833, 2021). A site's number counts its element's sites in the structure's order.", "The gradients are those of the magnetic state, whose order, uneven filling of the orbitals or slight distortion can give a site a gradient or an asymmetry that the structure's symmetry forbids. Where it makes a site's atoms differ, the largest is given. An NQR line leaves out the hyperfine field of that order, which would split it.", "The remaining notes are on the crystal's structure and ground state.", "r²SCAN+U can choose the wrong magnetic order, or give one to a crystal that really has none.", "A U can give moments to a compound with one d electron that really has none, as it does the metal SrVO₃, and VO₂, whose ions really pair.", "With a U, an order of the d orbitals can distort a crystal far more than it really does."], "caution": "Some of these results are doubtful; see the notes after them.", "values": {"sites": {"Y1": {"Vzz_1e21_V_per_m2": 8.88, "asymmetry": 0.31}, "Y2": {"Vzz_1e21_V_per_m2": -5.99, "asymmetry": 0.49}, "Y3": {"Vzz_1e21_V_per_m2": 7.88, "asymmetry": 0.44}, "Ti1": {"Vzz_1e21_V_per_m2": -6.57, "asymmetry": 0.76, "Vzz_axis": "towards a neighbouring O", "isotope": "49Ti", "quadrupole_coupling_size_MHz": 39.2, "highest_NQR_line_MHz": 7.89}, "Ti2": {"Vzz_1e21_V_per_m2": 6.47, "asymmetry": 0.79, "Vzz_axis": "at 82° to its shortest bond (to O)", "isotope": "49Ti", "quadrupole_coupling_size_MHz": 38.7, "highest_NQR_line_MHz": 7.73}, "Ti3": {"Vzz_1e21_V_per_m2": 5.95, "asymmetry": 0.57, "Vzz_axis": "at 79° to its shortest bond (to O)", "isotope": "49Ti", "quadrupole_coupling_size_MHz": 35.5, "highest_NQR_line_MHz": 7.35}, "O1": {"Vzz_1e21_V_per_m2": -2.37, "asymmetry": 0.75, "isotope": "17O", "quadrupole_coupling_size_MHz": 1.46, "highest_NQR_line_MHz": 0.404}, "O2": {"Vzz_1e21_V_per_m2": -1.3, "asymmetry": 0.29, "isotope": "17O", "quadrupole_coupling_size_MHz": 0.804, "highest_NQR_line_MHz": 0.237}, "O3": {"Vzz_1e21_V_per_m2": -3.34, "asymmetry": 0.82, "isotope": "17O", "quadrupole_coupling_size_MHz": 2.07, "highest_NQR_line_MHz": 0.563}, "O4": {"Vzz_1e21_V_per_m2": -1.36, "asymmetry": 0.51, "isotope": "17O", "quadrupole_coupling_size_MHz": 0.84, "highest_NQR_line_MHz": 0.241}, "O5": {"Vzz_1e21_V_per_m2": -1.44, "asymmetry": 0.07, "isotope": "17O", "quadrupole_coupling_size_MHz": 0.892, "highest_NQR_line_MHz": 0.267}, "O6": {"Vzz_1e21_V_per_m2": -0.53, "asymmetry": 0.12, "isotope": "17O", "quadrupole_coupling_size_MHz": 0.327, "highest_NQR_line_MHz": 0.098}, "O7": {"Vzz_1e21_V_per_m2": -2.71, "asymmetry": 0.94, "isotope": "17O", "quadrupole_coupling_size_MHz": 1.68, "highest_NQR_line_MHz": 0.449}, "O8": {"Vzz_1e21_V_per_m2": -0.46, "asymmetry": 0.8, "isotope": "17O", "quadrupole_coupling_size_MHz": 0.285, "highest_NQR_line_MHz": 0.078}, "O9": {"Vzz_1e21_V_per_m2": -0.72, "asymmetry": 0.36, "isotope": "17O", "quadrupole_coupling_size_MHz": 0.444, "highest_NQR_line_MHz": 0.13}}}, "structure": {"cell": {"a": 10.591, "b": 6.117, "c": 11.811, "beta": 90.35}, "sites": [["Y", "4a", 0, 0.0021, 0], ["Y", "4a", 0.1618, 0.4982, 0.4586], ["Y", "4a", 0.3275, 0.0033, 0.0019], ["Ti", "4a", 0.1846, 0.1871, 0.7336], ["Ti", "4a", 0.3304, 0.3902, 0.2338], ["Ti", "4a", 0.4692, 0.1922, 0.734], ["O", "4a", 0.0047, 0.0045, 0.7166], ["O", "4a", 0.0064, 0.345, 0.0734], ["O", "4a", 0.158, 0.492, 0.2585], ["O", "4a", 0.1631, 0.1481, 0.9036], ["O", "4a", 0.1641, 0.193, 0.5625], ["O", "4a", 0.3184, 0.3535, 0.0717], ["O", "4a", 0.3299, 0.0105, 0.2122], ["O", "4a", 0.3444, 0.3228, 0.3923], ["O", "4a", 0.4808, 0.1782, 0.8961]], "relaxed_in": "r²SCAN+U (U = 1.4 eV on Ti)", "starting_structure": "a calculated one from the Alexandria database"}, "ground_state": {"method": "r²SCAN+U", "program": "dft", "energy_above_hull_meV_per_atom": 43, "magnetic_order": "antiferromagnetic", "kind_of_order_is_decided_in_this_method": false}, "notes_on_the_results": {"notes": ["Where the asymmetry is near 1, Vzz's sign and axis say little.", "The remaining notes are on the crystal's structure and ground state.", "The crystal's relaxation began in space group P6_3cm with 30 atoms in the primitive cell, and didn't keep that symmetry.", "The crystal lies 43 meV per atom above another structure of this formula, a measured one (COD 2101923) in space group Pnma.", "The magnetic order is undecided, since the lowest states are too close to rank with confidence.", "The electrons with a U may settle in several states, and this is the lowest that a search found in this cell."]}, "run_times": {"this_property": ["r²SCAN+U single point with electric field gradients (30 atoms, 96 k-points, spin-polarised): 4.0 min on 16 vCPUs (AMD EPYC)."]}}